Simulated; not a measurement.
{"formula": "PdAu6Al2", "space_group": "C2/m", "property": "Mössbauer parameters", "of": {"nucleus": "197Au"}, "method": {"name": "r²SCAN", "program": "dft", "known_error": "Those of linear gold(I) were 11 to 38% too small, and those of square-planar gold(III) up to 1.9 mm/s off, most of all where the measured one is near zero."}, "notes": ["Spin–orbit coupling is left out, which can move the gradients at and beside Au. In our tests it moved some heavy elements' by next to nothing, and Bi's in Bi₂Se₃ by over half.", "Where the asymmetry is near 1, the signs and Vzz's axis say little."], "structure": {"cell": {"a": 12.595, "b": 3.754, "c": 6.568, "beta": 106.58}, "sites": [["Pd", "2a", 0, 0, 0], ["Au", "4i", 0.0997, 0, 0.6582], ["Au", "4i", 0.2073, 0, 0.3357], ["Au", "4i", 0.3344, 0, 0.0034], ["Al", "4i", 0.4477, 0, 0.6925]], "relaxed_in": "r²SCAN", "starting_structure": "a calculated one from the Alexandria database"}, "values": {"sites": {"Au1": {"isomer_shift_mm_per_s": null, "quadrupole_splitting_mm_per_s": 1.46, "Vzz_1e21_V_per_m2": 13.0, "asymmetry": 0.6, "Vzz_axis": "along b"}, "Au2": {"isomer_shift_mm_per_s": null, "quadrupole_splitting_mm_per_s": -1.25, "Vzz_1e21_V_per_m2": -11.8, "asymmetry": 0.04, "Vzz_axis": "at 88° to its shortest bond (to Al)"}, "Au3": {"isomer_shift_mm_per_s": null, "quadrupole_splitting_mm_per_s": 0.65, "Vzz_1e21_V_per_m2": 5.29, "asymmetry": 1.0}}}, "ground_state": {"method": "r²SCAN", "program": "dft", "energy_above_hull_meV_per_atom": 49, "magnetic_order": "none"}, "notes_on_the_results": {"notes": ["The parameters are for atoms at rest. Velocities are for the γ ray of 77.3 keV. The splitting has the sign of eQVzz, for the ground level's tabulated quadrupole moment Q of +547 mb (Stone, IAEA, INDC(NDS)-0833, 2021). A site's number counts its element's sites in the structure's order.", "At Au1 the isomer shift comes out as +1.11 mm/s.", "At Au2 the isomer shift comes out as +0.87 mm/s.", "At Au3 the isomer shift comes out as +0.07 mm/s.", "At Au3 the asymmetry is so near 1 that the quadrupole splitting and Vzz have no sign.", "By Löwdin's projections in the DFT code, Au1's d orbitals hold 9.67 electrons, and dxy + dx²−y² − (dxz + dyz)/2 − dz² is +0.02, with z along the axis of Vzz; Au2's d orbitals hold 9.69 electrons, and dxy + dx²−y² − (dxz + dyz)/2 − dz² is −0.03, with z along the axis of Vzz; Au3's d orbitals hold 9.72 electrons, and dxy + dx²−y² − (dxz + dyz)/2 − dz² is −0.02, with z along the axis of Vzz. These counts move charge from anions to cations, so they compare only between sites with like neighbours, and to about 0.03 electron. A positive imbalance makes Vzz more positive, but uneven p orbitals, which aren't counted, often outweigh it.", "The isomer shift is against a source in Pt, from the density at the nucleus by a straight line that is fitted to the measured shifts of 12 sites. It misses those by nearly a fifth of their range, so the shift isn't given as a value.", "The remaining notes are on the crystal's structure and ground state.", "Another structure of this formula, one from Alexandria in space group Fmmm, lies 11 meV per atom below the crystal."]}, "run_times": {"this_property": ["r²SCAN single point with electric field gradients (9 atoms, 3,024 k-points): 2.5 min on 16 vCPUs (Intel Xeon).", "r²SCAN single point with electric field gradients on a coarser k-mesh as a check (9 atoms, 1,280 k-points): 2.0 min on 4 vCPUs (Intel Xeon).", "r²SCAN single point (9 atoms, 640 k-points): 19 s on 16 vCPUs (Intel Xeon).", "Together these used 54 vCPU-minutes."]}}